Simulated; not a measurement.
{"formula": "MgFeO3", "space_group": "R-3", "property": "Bader charges", "method": {"name": "r²SCAN+U (U = 2.5 eV on Fe), with Bader's analysis of the density", "program": "our DFT code", "known_error": "In our tests on over 100 crystals, our DFT code's and VASP's mean charges of an element differed by 0.01 e in the median, and by about 0.3 e at most, in perchlorates, where our DFT code's match a calculation with all the electrons."}, "notes": ["Sites are numbered by element in the order of the structure's list, and are given only where an element's atoms differ by 0.05 e or more.", "A range is over the atoms of one site, which the magnetic order or its distortion makes unlike.", "A Bader charge is not an oxidation state: in a salt it's usually smaller, and in an alloy it also counts how the atoms share the space.", "Our own script averages the atoms' charges, and gives any maximum of the density on a bond between two like atoms of a non-metal or metalloid to those atoms.", "The remaining notes are on the crystal's structure and ground state.", "In our tests on oxides, the gap in r²SCAN with a U missed measured ones by 0.5 eV on average, and was about as often too wide as too narrow.", "r²SCAN+U can choose the wrong magnetic order, or give one to a crystal that really has none."], "caution": "The crystal's structure or ground state is in some doubt; see the notes after the results.", "structure": {"cell": {"a": 5.021, "c": 13.714}, "sites": [["Mg", "6c", 0, 0, 0.142], ["Fe", "6c", 0, 0, 0.3482], ["O", "18f", 0.0202, 0.3753, 0.921]], "relaxed_in": "r²SCAN+U (U = 2.5 eV on Fe)", "starting_structure": "a calculated one from the Open Quantum Materials Database"}, "values": {"mean_charges_e": {"Mg": 1.76, "Fe": 1.97, "O": -1.24}, "charges_of_unlike_sites_e": {"Fe": {"from": 1.94, "to": 2.01}}, "mean_basin_volumes_Å3": {"Mg": 4.7, "Fe": 7.0, "O": 12.7}}, "ground_state": {"method": "r²SCAN+U", "program": "our DFT code", "energy_above_hull_meV_per_atom": 105, "magnetic_order": "antiferromagnetic"}, "notes_on_the_results": {"notes": ["The remaining notes are on the crystal's structure and ground state.", "Another structure of this formula, one from the Materials Project in space group P-1, lies 10 meV per atom below the crystal.", "In its magnetic order, a distortion shifts atoms by up to 0.07 Å, which is averaged out in the structure that is given."]}, "run_times": {"this_property": ["Our DFT code, r²SCAN+U single point with Bader charges (40 atoms, 256 k-points, spin-polarised): 77 s on 16 vCPUs (AMD EPYC)."]}}